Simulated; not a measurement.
{"formula": "Sc2Cr4Ge5", "space_group": "Ibam", "property": "orbital make-up of the electronic states", "method": {"name": "r²SCAN, with Löwdin's projections of the states", "program": "our DFT code", "known_error": "In our tests on 61 crystals, our DFT code and VASP agreed within 0.05 eV on a centre and 1 point on a share nine times in ten, but another choice of orbitals often changes a share by 10 to 60% of itself, and typically moves a centre by 0.1 eV, or by 0.3 for an early metal's d and 0.7 for a metal's p."}, "notes": ["Our DFT code projects the states on free atoms' orbitals, made orthogonal by Löwdin's method, and our own script averages over energy, so counts and shares are approximate.", "A shell's centre is the mean energy of the middle 80% of its filled states, over all its element's atoms, and its marks are the means around their 10% and 90% points. Its count includes its share of the bonds, so a formally empty shell has one too.", "Energies are from the Fermi level, and states are counted down to −17 eV. A shell may have gaps between its marks, so its centre is a mean and needn't be a level. Weight in a distant band can pull a mark far out, and the centre too.", "Densities of states are of both spins, and are converged to about 5%, except beside narrow peaks and in dips. Those at the Fermi level are averaged over about 0.1 eV, so beside a steep edge they take in its tail.", "The rest of the states lies in shells that aren't named, such as most elements' outer s, or in no orbital, as between the atoms. Most metals' empty p shells aren't projected on, so their neighbours' counts and shares take in part of that weight.", "The d shell of Sc is wide enough to take in part of the neighbours' states, so its weight in the filled states and at the Fermi level can be too high.", "The remaining notes are on the crystal's structure and ground state.", "r²SCAN puts the magnetic metals Cr, Fe and Co too low in energy beside many of their compounds, so one that has been made can seem unstable, most of all where that element is among its competing phases.", "r²SCAN can give a metal moments that are too large, or that the real one lacks, and can choose the wrong order.", "r²SCAN's large moments on Cr made several metals' volumes over 5% too large in our tests."], "caution": "The crystal's structure or ground state is in some doubt; see the notes after the results.", "values": {"filled_shells": {"Sc 3d": {"electrons_per_atom": 2.0, "centre_eV": -2.27, "lower_mark_eV": -6.8, "upper_mark_eV": -0.4}, "Cr 3d": {"electrons_per_atom": 5.1, "centre_eV": -2.24, "lower_mark_eV": -4.6, "upper_mark_eV": -0.6}, "Ge 4s": {"electrons_per_atom": 1.4, "centre_eV": -9.21, "lower_mark_eV": -11.4, "upper_mark_eV": -5.0}, "Ge 4p": {"electrons_per_atom": 3.0, "centre_eV": -3.5, "lower_mark_eV": -6.9, "upper_mark_eV": -1.3}}, "states_at_the_fermi_level_per_eV_per_atom": 0.43, "mean_states_per_eV_per_atom_in_ranges_from_the_fermi_level": {"−1.5 to 0 eV": 0.57, "−0.3 to 0 eV": 0.43, "0 to 0.3 eV": 0.55, "0 to 1.5 eV": 0.66}, "shares_at_the_fermi_level_percent": {"Cr 3d": 54, "Sc 3d": 19, "Ge 4p": 18, "Ge 4s": 4, "the rest": 5}, "states_at_the_fermi_level_per_eV_per_atom_of_its_element": {"Sc 3d": 0.45, "Cr 3d": 0.64, "Ge 4s": 0.037, "Ge 4p": 0.17}}, "structure": {"cell": {"a": 7.904, "b": 16.757, "c": 5.27}, "sites": [["Sc", "8j", 0.1202, 0.1418, 0], ["Cr", "8g", 0, 0.3055, 0.25], ["Cr", "8j", 0.2477, 0.4387, 0], ["Ge", "4a", 0, 0, 0.25], ["Ge", "8j", 0.081, 0.5663, 0], ["Ge", "8j", 0.1991, 0.7923, 0]], "relaxed_in": "r²SCAN", "starting_structure": "a guess, made by putting other elements into another crystal's structure, and relaxing or resizing it with learned potentials"}, "ground_state": {"method": "r²SCAN", "program": "our DFT code", "energy_above_hull_meV_per_atom": 8, "magnetic_order": "antiferromagnetic"}, "notes_on_the_results": {"notes": ["Within 1.5 eV of the Fermi level the density of states, per eV and atom and averaged over about 0.1 eV, is highest (0.77) at +1.05 eV. Within 1.5 eV of the Fermi level it is lowest (0.41) at −0.05 eV.", "The remaining notes are on the crystal's structure and ground state.", "In its magnetic order, a distortion strains the crystal by up to 0.8% and shifts atoms by up to 0.05 Å, which is averaged out in the structure that is given."]}, "run_times": {"this_property": ["Our DFT code, r²SCAN single point with density of states (44 atoms, 105 k-points, 468-point k-mesh for the density of states, spin-polarised): 21 min on 16 vCPUs (Intel Xeon)."]}}